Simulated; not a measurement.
{"series": "on amorphous SiO₂ with 4.1 OH per nm²: first SiMe₂L₂ binds at O–H and loses L as HL; and in this step the grafted group loses L as HL to another O–H", "what_changes": "the ligand L", "about": "These values are gathered from the members' own records, and the series may have further members that aren't given here. A pair of members is compared in the methods that have both. The methods disagree on it if two put it in opposite orders, each by more than any stated margin, and it's otherwise too close to tell if one is within that margin. Signs are counted likewise. A percentage is null where the mean size is within the margin. Agreement between methods doesn't show that they're right.", "quantities": [{"quantity": "the barrier from the lowest earlier minimum on the surface to the saddle, in eV", "methods_and_checks": ["Plane-wave PAW DFT on slabs in the DFT code, with no zero-point terms. A learned potential proposed the structures, r²SCAN+rVV10 converged them, and any other method is a single point on those. This sort of step missed our check against measurements. Against 4 measured apparent activation energies, of silanes with silica's OH and of water with Al–CH₃, with zero-point terms added, r²SCAN+rVV10 was off by 0.27 eV on average (31% of their mean size), and too low in 2. On the same structures the error was 0.26 eV (30%) in HSE06-D3(BJ), 0.28 eV (33%) in rev-vdW-DF2, 0.48 eV (56%) in RPBE. Of 5 differences over 0.3 eV between those cases, r²SCAN+rVV10 had the right sign in 3, and was off by 0.45 eV (55%) on average. One reference was measured in supercritical CO₂, and one is our slope through two measured rates. No barrier of a metal precursor, or on a nitride, was checked. As a rough test of energies, one molecule's ligand exchanges in r²SCAN+rVV10 released this share of a whole cycle's measured heat, which includes the film's condensation: 72% for Al₂O₃. RPBE has no dispersion term, so can put a state that dispersion binds, as it does a large adsorbed molecule, far too high. The methods' agreement is therefore also counted without it. A value “on a cluster” is a hybrid's on the slab, corrected to the named method on a cluster that is cut from it, and so isn't independent of that hybrid's."], "members": [{"member": "Cl", "note": "Its first exchange was kept to paired silanols, and so may be at another site than that exchange's own record has. It lies at whichever site of one amorphous patch its own search chose, so a difference from another member can be that of their sites.", "r²SCAN+rVV10": 1.31, "CCSD(T) on a cluster": 1.38, "HSE06-D3(BJ)": 1.37, "rev-vdW-DF2": 1.25, "RPBE": 1.35, "ωB97M-V": 1.31}, {"member": "H", "note": "Its first exchange was kept to paired silanols, and so may be at another site than that exchange's own record has. It lies at whichever site of one amorphous patch its own search chose, so a difference from another member can be that of their sites.", "r²SCAN+rVV10": 1.57, "CCSD(T) on a cluster": 1.87, "HSE06-D3(BJ)": 1.72, "rev-vdW-DF2": 1.55, "RPBE": 1.78, "ωB97M-V": 1.82}, {"member": "NMe₂", "note": "Its own record lists a doubt. Its first exchange was kept to paired silanols, and so may be at another site than that exchange's own record has. It lies at whichever site of one amorphous patch its own search chose, so a difference from another member can be that of their sites.", "r²SCAN+rVV10": 0.82, "CCSD(T) on a cluster": 0.84, "HSE06-D3(BJ)": 0.92, "rev-vdW-DF2": 0.8, "RPBE": 0.87, "ωB97M-V": 0.81}], "agreement": {"margin": 0.03, "all methods but CCSD(T) on a cluster and RPBE": {"on_each_member's_sign": {"agree": 3, "disagree": 0}, "on_each_pair's_order": {"agree": 3, "disagree": 0}}, "all methods": {"on_each_member's_sign": {"agree": 3, "disagree": 0}, "on_each_pair's_order": {"agree": 3, "disagree": 0}}, "HSE06-D3(BJ) against r²SCAN+rVV10": {"on_each_member's_sign": {"agree": 3, "disagree": 0}, "on_each_pair's_order": {"agree": 3, "disagree": 0}, "mean_difference": 0.103, "mean_absolute_difference_as_percent_of_the_mean_size": 8.4, "mean_absolute_difference_in_changes_between_members_as_percent_of_their_mean_size": 12.0}, "rev-vdW-DF2 against r²SCAN+rVV10": {"on_each_member's_sign": {"agree": 3, "disagree": 0}, "on_each_pair's_order": {"agree": 3, "disagree": 0}, "mean_difference": -0.0333, "mean_absolute_difference_as_percent_of_the_mean_size": 2.7, "mean_absolute_difference_in_changes_between_members_as_percent_of_their_mean_size": 5.3}, "ωB97M-V against r²SCAN+rVV10": {"on_each_member's_sign": {"agree": 3, "disagree": 0}, "on_each_pair's_order": {"agree": 3, "disagree": 0}, "mean_difference": 0.08, "mean_absolute_difference_as_percent_of_the_mean_size": 7.0, "mean_absolute_difference_in_changes_between_members_as_percent_of_their_mean_size": 34.7}, "CCSD(T) on a cluster against r²SCAN+rVV10": {"on_each_member's_sign": {"agree": 3, "disagree": 0}, "on_each_pair's_order": {"agree": 3, "disagree": 0}, "mean_difference": 0.13, "mean_absolute_difference_as_percent_of_the_mean_size": 10.5, "mean_absolute_difference_in_changes_between_members_as_percent_of_their_mean_size": 37.3}, "RPBE against r²SCAN+rVV10": {"on_each_member's_sign": {"agree": 3, "disagree": 0}, "on_each_pair's_order": {"agree": 3, "disagree": 0}, "mean_difference": 0.1, "mean_absolute_difference_as_percent_of_the_mean_size": 8.1, "mean_absolute_difference_in_changes_between_members_as_percent_of_their_mean_size": 22.7}}}, {"quantity": "the largest rise on the whole way from the reactants to the products, any desorption included, in eV", "methods_and_checks": ["Plane-wave PAW DFT on slabs in the DFT code, with no zero-point terms. A learned potential proposed the structures, r²SCAN+rVV10 converged them, and any other method is a single point on those. This sort of step missed our check against measurements. Against 4 measured apparent activation energies, of silanes with silica's OH and of water with Al–CH₃, with zero-point terms added, r²SCAN+rVV10 was off by 0.27 eV on average (31% of their mean size), and too low in 2. On the same structures the error was 0.26 eV (30%) in HSE06-D3(BJ), 0.28 eV (33%) in rev-vdW-DF2, 0.48 eV (56%) in RPBE. Of 5 differences over 0.3 eV between those cases, r²SCAN+rVV10 had the right sign in 3, and was off by 0.45 eV (55%) on average. One reference was measured in supercritical CO₂, and one is our slope through two measured rates. No barrier of a metal precursor, or on a nitride, was checked. As a rough test of energies, one molecule's ligand exchanges in r²SCAN+rVV10 released this share of a whole cycle's measured heat, which includes the film's condensation: 72% for Al₂O₃. RPBE has no dispersion term, so can put a state that dispersion binds, as it does a large adsorbed molecule, far too high. The methods' agreement is therefore also counted without it. A value “on a cluster” is a hybrid's on the slab, corrected to the named method on a cluster that is cut from it, and so isn't independent of that hybrid's."], "members": [{"member": "Cl", "note": "Its first exchange was kept to paired silanols, and so may be at another site than that exchange's own record has. It lies at whichever site of one amorphous patch its own search chose, so a difference from another member can be that of their sites.", "r²SCAN+rVV10": 1.31, "CCSD(T) on a cluster": 1.38, "HSE06-D3(BJ)": 1.37, "rev-vdW-DF2": 1.25, "RPBE": 1.35, "ωB97M-V": 1.31}, {"member": "H", "note": "Its first exchange was kept to paired silanols, and so may be at another site than that exchange's own record has. It lies at whichever site of one amorphous patch its own search chose, so a difference from another member can be that of their sites.", "r²SCAN+rVV10": 1.57, "CCSD(T) on a cluster": 1.87, "HSE06-D3(BJ)": 1.72, "rev-vdW-DF2": 1.55, "RPBE": 1.78, "ωB97M-V": 1.82}, {"member": "NMe₂", "note": "Its own record lists a doubt. Its first exchange was kept to paired silanols, and so may be at another site than that exchange's own record has. It lies at whichever site of one amorphous patch its own search chose, so a difference from another member can be that of their sites.", "r²SCAN+rVV10": 0.82, "CCSD(T) on a cluster": 0.84, "HSE06-D3(BJ)": 0.92, "rev-vdW-DF2": 0.8, "RPBE": 0.87, "ωB97M-V": 0.81}], "agreement": {"margin": 0.03, "all methods but CCSD(T) on a cluster and RPBE": {"on_each_member's_sign": {"agree": 3, "disagree": 0}, "on_each_pair's_order": {"agree": 3, "disagree": 0}}, "all methods": {"on_each_member's_sign": {"agree": 3, "disagree": 0}, "on_each_pair's_order": {"agree": 3, "disagree": 0}}, "HSE06-D3(BJ) against r²SCAN+rVV10": {"on_each_member's_sign": {"agree": 3, "disagree": 0}, "on_each_pair's_order": {"agree": 3, "disagree": 0}, "mean_difference": 0.103, "mean_absolute_difference_as_percent_of_the_mean_size": 8.4, "mean_absolute_difference_in_changes_between_members_as_percent_of_their_mean_size": 12.0}, "rev-vdW-DF2 against r²SCAN+rVV10": {"on_each_member's_sign": {"agree": 3, "disagree": 0}, "on_each_pair's_order": {"agree": 3, "disagree": 0}, "mean_difference": -0.0333, "mean_absolute_difference_as_percent_of_the_mean_size": 2.7, "mean_absolute_difference_in_changes_between_members_as_percent_of_their_mean_size": 5.3}, "ωB97M-V against r²SCAN+rVV10": {"on_each_member's_sign": {"agree": 3, "disagree": 0}, "on_each_pair's_order": {"agree": 3, "disagree": 0}, "mean_difference": 0.08, "mean_absolute_difference_as_percent_of_the_mean_size": 7.0, "mean_absolute_difference_in_changes_between_members_as_percent_of_their_mean_size": 34.7}, "CCSD(T) on a cluster against r²SCAN+rVV10": {"on_each_member's_sign": {"agree": 3, "disagree": 0}, "on_each_pair's_order": {"agree": 3, "disagree": 0}, "mean_difference": 0.13, "mean_absolute_difference_as_percent_of_the_mean_size": 10.5, "mean_absolute_difference_in_changes_between_members_as_percent_of_their_mean_size": 37.3}, "RPBE against r²SCAN+rVV10": {"on_each_member's_sign": {"agree": 3, "disagree": 0}, "on_each_pair's_order": {"agree": 3, "disagree": 0}, "mean_difference": 0.1, "mean_absolute_difference_as_percent_of_the_mean_size": 8.1, "mean_absolute_difference_in_changes_between_members_as_percent_of_their_mean_size": 22.7}}}, {"quantity": "the reaction energy, in eV", "methods_and_checks": ["Plane-wave PAW DFT on slabs in the DFT code, with no zero-point terms. A learned potential proposed the structures, r²SCAN+rVV10 converged them, and any other method is a single point on those. This sort of step missed our check against measurements. Against 4 measured apparent activation energies, of silanes with silica's OH and of water with Al–CH₃, with zero-point terms added, r²SCAN+rVV10 was off by 0.27 eV on average (31% of their mean size), and too low in 2. On the same structures the error was 0.26 eV (30%) in HSE06-D3(BJ), 0.28 eV (33%) in rev-vdW-DF2, 0.48 eV (56%) in RPBE. Of 5 differences over 0.3 eV between those cases, r²SCAN+rVV10 had the right sign in 3, and was off by 0.45 eV (55%) on average. One reference was measured in supercritical CO₂, and one is our slope through two measured rates. No barrier of a metal precursor, or on a nitride, was checked. As a rough test of energies, one molecule's ligand exchanges in r²SCAN+rVV10 released this share of a whole cycle's measured heat, which includes the film's condensation: 72% for Al₂O₃. RPBE has no dispersion term, so can put a state that dispersion binds, as it does a large adsorbed molecule, far too high. The methods' agreement is therefore also counted without it. A value “on a cluster” is a hybrid's on the slab, corrected to the named method on a cluster that is cut from it, and so isn't independent of that hybrid's."], "members": [{"member": "Cl", "note": "Its first exchange was kept to paired silanols, and so may be at another site than that exchange's own record has. It lies at whichever site of one amorphous patch its own search chose, so a difference from another member can be that of their sites.", "r²SCAN+rVV10": 0.57, "CCSD(T) on a cluster": 0.46, "HSE06-D3(BJ)": 0.64, "rev-vdW-DF2": 0.55, "RPBE": 0.36, "ωB97M-V": 0.52}, {"member": "H", "note": "Its first exchange was kept to paired silanols, and so may be at another site than that exchange's own record has. It lies at whichever site of one amorphous patch its own search chose, so a difference from another member can be that of their sites.", "r²SCAN+rVV10": -0.62, "CCSD(T) on a cluster": -0.63, "HSE06-D3(BJ)": -0.46, "rev-vdW-DF2": -0.56, "RPBE": -0.54, "ωB97M-V": -0.6}, {"member": "NMe₂", "note": "Its own record lists a doubt. Its first exchange was kept to paired silanols, and so may be at another site than that exchange's own record has. It lies at whichever site of one amorphous patch its own search chose, so a difference from another member can be that of their sites.", "r²SCAN+rVV10": 0.24, "CCSD(T) on a cluster": 0.19, "HSE06-D3(BJ)": 0.27, "rev-vdW-DF2": 0.26, "RPBE": -0.32, "ωB97M-V": 0.21}], "agreement": {"margin": 0.03, "all methods but CCSD(T) on a cluster and RPBE": {"on_each_member's_sign": {"agree": 3, "disagree": 0}, "on_each_pair's_order": {"agree": 3, "disagree": 0}}, "all methods": {"on_each_member's_sign": {"agree": 2, "disagree": 1}, "on_each_pair's_order": {"agree": 3, "disagree": 0}}, "HSE06-D3(BJ) against r²SCAN+rVV10": {"on_each_member's_sign": {"agree": 3, "disagree": 0}, "on_each_pair's_order": {"agree": 3, "disagree": 0}, "mean_difference": 0.0867, "mean_absolute_difference_as_percent_of_the_mean_size": 18.2, "mean_absolute_difference_in_changes_between_members_as_percent_of_their_mean_size": 10.9}, "rev-vdW-DF2 against r²SCAN+rVV10": {"on_each_member's_sign": {"agree": 3, "disagree": 0}, "on_each_pair's_order": {"agree": 3, "disagree": 0}, "mean_difference": 0.02, "mean_absolute_difference_as_percent_of_the_mean_size": 7.0, "mean_absolute_difference_in_changes_between_members_as_percent_of_their_mean_size": 6.7}, "ωB97M-V against r²SCAN+rVV10": {"on_each_member's_sign": {"agree": 3, "disagree": 0}, "on_each_pair's_order": {"agree": 3, "disagree": 0}, "mean_difference": -0.02, "mean_absolute_difference_as_percent_of_the_mean_size": 7.0, "mean_absolute_difference_in_changes_between_members_as_percent_of_their_mean_size": 5.9}, "CCSD(T) on a cluster against r²SCAN+rVV10": {"on_each_member's_sign": {"agree": 3, "disagree": 0}, "on_each_pair's_order": {"agree": 3, "disagree": 0}, "mean_difference": -0.0567, "mean_absolute_difference_as_percent_of_the_mean_size": 11.9, "mean_absolute_difference_in_changes_between_members_as_percent_of_their_mean_size": 8.4}, "RPBE against r²SCAN+rVV10": {"on_each_member's_sign": {"agree": 2, "disagree": 1}, "on_each_pair's_order": {"agree": 3, "disagree": 0}, "mean_difference": -0.23, "mean_absolute_difference_as_percent_of_the_mean_size": 59.4, "mean_absolute_difference_in_changes_between_members_as_percent_of_their_mean_size": 53.8}}}]}